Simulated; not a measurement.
{"formula": "Y4AuAl12", "space_group": "Im-3m", "property": "Bader charges", "method": {"name": "r²SCAN, with Bader's analysis of the density", "program": "our DFT code", "known_error": "In our tests on over 100 crystals, our DFT code's and VASP's mean charges of an element differed by 0.01 e in the median, and by about 0.3 e at most, in perchlorates, where our DFT code's match a calculation with all the electrons."}, "notes": ["A Bader charge is not an oxidation state: in a salt it's usually smaller, and in an alloy it also counts how the atoms share the space.", "Our own script averages the atoms' charges, and gives any maximum of the density on a bond between two like atoms of a non-metal or metalloid to those atoms.", "Electrons between the atoms, as in an electride, count as an atom's unless the density has a maximum there.", "The values leave out spin–orbit coupling."], "values": {"mean_charges_e": {"Y": 1.39, "Au": -2.98, "Al": -0.22}, "mean_basin_volumes_Å3": {"Y": 16.2, "Au": 35.0, "Al": 18.8}}, "structure": {"cell": {"a": 8.661}, "sites": [["Y", "8c", 0.25, 0.25, 0.25], ["Au", "2a", 0, 0, 0], ["Al", "12d", 0.25, 0, 0.5], ["Al", "12e", 0.301, 0, 0]], "relaxed_in": "r²SCAN", "starting_structure": "a calculated one from the Alexandria database"}, "ground_state": {"method": "r²SCAN", "program": "our DFT code", "energy_above_hull_meV_per_atom": 19, "magnetic_order": "none"}, "run_times": {"this_property": ["Our DFT code, r²SCAN single point with Bader charges (17 atoms, 7×7×7 k-mesh): 20 s on 4 vCPUs (AMD EPYC)."]}}